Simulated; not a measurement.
{"property": "how strain changes a point defect's energies", "host": "fluorite-type CoSi2", "formula": "CoSi2", "defect": "P on a site of Si", "symbol": "P_Si", "method": "Plane-wave PAW DFT, in a supercell of 96 sites with 6×6×6 k-points, Methfessel–Paxton smearing of 0.2 eV and the defect's own symmetry, at 0 K and without vibrations, dispersion or spin–orbit coupling. It started on that site and was rattled and relaxed, and no other site was searched. PBEsol relaxed the atoms to 0.005 eV/Å without strain, and to 0.01 at each strain of the series. r²SCAN and RPBE each moved the atoms again, without strain. Each method has its own lattice and elastic constants, and its cutoff's middle is 390 eV in PBEsol, 570 eV in r²SCAN and 390 eV in RPBE. Each relaxed cell was searched for lower electronic states of that symmetry. A strained one starts from the unstrained structure and magnetic order, so another form may come lower under strain. Dipoles come from the stress less the perfect supercell's, averaged over the defect's own symmetry.", "known_error": "On about 4×4×4 k-points the main method (PBEsol, or RPBE in Fe, Co and Ni) missed 63 measured volumes of solutes and vacancies in elemental metals by just over 25% of their mean size on average, with every clear sign right, which narrowly fails a mark that was set beforehand. It was worst in iron and for both vacancies that were checked, whose contractions came out about twice the measured ones. No compound was checked. The series' departures from straight lines depend on the k-mesh, and are unsure.", "definitions": "Strain and stress are positive in tension. The conventional cell's a lies along x and its b in the plane of x and y, and tensors are listed as xx, yy, zz, yz, xz and xy. The elastic dipole is minus the formation energy's slope in the strain, with the atoms' chemical potentials fixed. The relaxation volume is that energy's slope in the pressure, where 1 Å³ is 6.24 meV/GPa. It's the crystal's change of volume at a fixed number of sites. An atom's listed neighbours are only its nearest, and may leave out bonds that are over about a tenth longer. Under biaxial strain the crystal is a film on the named plane with a free face, and under uniaxial stress a bar along the named direction with free sides, both by linear elasticity.", "notes": [], "host_crystal": {"space_group": "Fm-3m", "a_b_c_Å": {"PBEsol": [5.312, 5.312, 5.312], "r²SCAN": [5.315, 5.315, 5.315], "RPBE": [5.391, 5.391, 5.391]}, "volume_per_atom_Å3": {"PBEsol": 12.49, "r²SCAN": 12.51, "RPBE": 13.05}, "bulk_modulus_GPa": {"PBEsol": 194, "r²SCAN": 197, "RPBE": 171}, "elastic_constants_in_PBEsol_GPa": {"C11": 263, "C12": 160, "C44": 96}}, "structure_in_PBEsol": {"point_group_within_0.04_Å": "-43m", "in_words": "One P has 4 Co at 2.23 Å, and lies on a site of Si, which in the perfect crystal has 4 neighbours at a mean 2.30 Å.", "nearest_atoms_Å": ["P 0.00 0.00 0.00", "Co -1.29 -1.29 -1.29", "Co -1.29 1.29 1.29", "Co 1.29 1.29 -1.29", "Co 1.29 -1.29 1.29"]}, "Bader_charges_and_volumes_in_PBEsol": "P -0.28 e and 14.4 Å³; the perfect host's Co -1.17 e and 13.5 Å³; the perfect host's Si +0.58 e and 12.0 Å³", "elastic_dipole_eV": {"PBEsol": [-1.4, -1.4, -1.4, 0.0, 0.0, 0.0], "r²SCAN": [-1.3, -1.3, -1.3, 0.0, 0.0, 0.0], "RPBE": [-1.1, -1.1, -1.1, 0.0, 0.0, 0.0]}, "relaxation_volume_Å3": {"PBEsol": -1.2, "r²SCAN": -1.1, "RPBE": -1.0}, "slopes_of_the_formation_energy": {"meV_per_%_of_biaxial_strain": {"(0 0 1)": {"PBEsol": 11, "r²SCAN": 11, "RPBE": 8}}, "meV_per_%_of_strain_under_uniaxial_stress": {"[1 0 0]": {"PBEsol": 3, "r²SCAN": 3, "RPBE": 3}}}, "agreement_of_the_methods": "Each of the defect's volumes and slopes has 3 methods. Of the 2 that aren't close to zero, they agree on every sign, and their range is a median 17% of the largest size.", "series_in_PBEsol": {"hydrostatic_pressure": {"volume_change_%": [-1.5, 0.0, 1.5], "pressure_GPa": [3.02, 0.0, -2.81], "defect": {"change_in_formation_energy_meV": [-22, 0, 21], "mean_distance_from_P_to_its_4_nearest_Co_Å": [2.222, 2.233, 2.244]}}, "biaxial_strain_on_(0 0 1)": {"strain_%": [-2.0, -1.0, 0.0, 1.0, 2.0], "stress_GPa": [-4.57, -2.27, 0.0, 2.28, 4.63], "volume_change_per_unit_strain": 0.78, "defect": {"change_in_formation_energy_meV": [-26, -12, 0, 10, 14], "mean_distance_from_P_to_its_4_nearest_Co_Å": [2.223, 2.228, 2.233, 2.238, 2.244]}}, "uniaxial_stress_along_[1 0 0]": {"strain_%": [-1.0, 0.0, 1.0], "stress_GPa": [-1.47, 0.0, 1.36], "volume_change_per_unit_strain": 0.24, "defect": {"change_in_formation_energy_meV": [-4, 0, 3], "mean_distance_from_P_to_its_4_nearest_Co_Å": [2.232, 2.233, 2.235]}}}, "run_times": ["PBEsol relaxation, in the DFT code (96 atoms): 21 s on 16 vCPUs (AMD EPYC).", "PBEsol relaxation and search for lower states of the perfect supercell, in the DFT code (96 atoms): 55 s on 16 vCPUs (AMD EPYC).", "PBEsol relaxation and search for lower states, in the DFT code (96 atoms): 147 s on 16 vCPUs (AMD EPYC).", "PBEsol relaxations and searches for lower states under strain of the perfect supercell, in the DFT code, 3 runs (96 atoms): 101 to 382 s each on 16 vCPUs (AMD EPYC).", "PBEsol relaxations and searches for lower states under strain, in the DFT code, 3 runs (96 atoms): 296 to 617 s each on 16 vCPUs (AMD EPYC).", "r²SCAN relaxation and search for lower states of the perfect supercell, in the DFT code (96 atoms): 144 s on 16 vCPUs (AMD EPYC).", "r²SCAN relaxation and search for lower states, in the DFT code (96 atoms): 380 s on 16 vCPUs (AMD EPYC).", "RPBE relaxation and search for lower states of the perfect supercell, in the DFT code (96 atoms): 84 s on 16 vCPUs (AMD EPYC).", "RPBE relaxation and search for lower states, in the DFT code (96 atoms): 168 s on 16 vCPUs (AMD EPYC)."]}